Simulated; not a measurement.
{"title": "Infrared bands before and after a step. First ligand exchange, on Ge(100)-(2×1), with one SH and one H on each dimer, and every SH on the same side of the row: SiMe₃(NMe₂) binds at S–H and loses NMe₂ as HNMe₂", "sort": "first ligand exchange", "process": "Steps of this sort occur in an inhibitor's adsorption for area-selective deposition. These molecules and this surface are one of many combinations that were calculated for comparison, and need not be a working process.", "equation": "S–H* + SiMe₃(NMe₂) → S–SiMe₃* + HNMe₂", "notation": "A star marks what is bound to the surface. Me is methyl and NMe₂ is dimethylamido.", "surface": "Ge(100)-(2×1), with one SH and one H on each dimer, and every SH on the same side of the row", "molecules": ["SiMe₃(NMe₂), (dimethylamino)trimethylsilane (DMATMS)", "HNMe₂, dimethylamine"], "series": [{"series": "on several surfaces: SiMe₃(NMe₂) binds at X–H and loses NMe₂ as HNMe₂", "what_changes": "the surface", "here": "Ge(100)-(2×1), with one SH and one H on each dimer, and every SH on the same side of the row"}], "method": {"structures": "The slab was cut from the bulk crystal, with 7 atomic layers and an H-capped back. The lowest 2 layers and their H are held. The best arrangements from annealing with the learned potential PET-MAD-S were at most 0.01 eV lower in DFT. The cell has r²SCAN+rVV10's own lattice constants. A learned potential (or in a few steps a rule) proposed the step's product, and r²SCAN+rVV10 in our DFT code relaxed it and the surface before the step. Lower forms may exist. The periodic cell is 11.31 by 11.31 Å at 90°, with about 10 Å of vacuum along z. For this record each method relaxed all but the 32 held atoms again, in that same cell, by our quasi-Newton optimiser on VASP's forces, to 0.015 eV/Å unless a doubt says otherwise.", "dft": "Plane-wave PAW DFT in VASP 6.6.1, with a cutoff of 520 eV, a 2×2 mesh of k-points shifted from Γ by 0.5 and 0.5 of a step, Gaussian smearing of 0.01 eV, a dipole correction, and no spin unless a note says so. The slab's Ge has no semicore shells, but for some or all of the atoms that move. A value is r²SCAN+rVV10's unless it names another method.", "vibrations": "Each method's force constants are from central differences of its forces, at ±0.03 Å, or ±0.015 Å for an H on C, N, O, F or another H. Only the atoms whose positions are listed move: the added and the reacting groups, some other groups whose bond to H the step stretches, shortens or turns, and some of the atoms that hold them. The others are held in place, and atoms that a translation of the slab relates share their constants.", "bands": "A band gathers nearby modes with one assignment, and gives their summed intensity and their mean wavenumber, weighted by the intensities of r²SCAN+rVV10's modes. Another method's modes, and those with every moving H replaced by D, are matched by overlap, and left out where that is poor. Modes under 300 cm⁻¹ aren't given, nor the slab's own, nor most that are dark because like groups move out of phase. A band's coupling is the kinetic energy that the held neighbours would have as free masses, as a share of its own. It's stated from 4%, where the band is less sure, and the band is left out from 8%, or from 30% for a ligand's own motion. Some that are given still lie among the slab's own phonons, and would mix with them.", "assignments": "Our code makes the assignments, by each bond's share of the potential energy and the bends' kinetic energies. Shares are rough for bends, and for bonds in a ring or a bridge, so a name with a share under half is unsure too. “On” lists a group's bonded neighbours, and a dash says nothing of a bond's order. Symmetric and antisymmetric compare a bridge's bonds to like atoms, and otherwise the like bonds of the atom that is named first. A group is called hydrogen-bonded if its H points towards a C, N, O or F within 2.2 Å, and weakly so within 2.6 Å. Those limits are 2.3 and 2.9 Å for a heavier chalcogen or halogen, and 1.8 and 2.05 Å for a hydride. A force constant is the Cartesian one between the bond's two atoms, along the bond, and not a valence one.", "intensities": "An intensity is the usual double-harmonic one, per mole of cells, for only the named directions of the field. The normal one is from the slope of the whole cell's dipole, so it includes the slab's screening, and is that for a field in the vacuum. That slope is found from the forces in fields of ±0.1 V/Å. The in-plane one sums both directions, from PBEsol's Born charges by perturbation theory, with no dipole correction. These are rough on so few k-points, and what their sum misses zero by is taken off the slab's own heavy atoms. ", "anharmonicity": "“With anharmonicity” is an estimate for stretches of H, which takes each bond as a Morse oscillator whose exponent is from DFT's forces at ±0.06 Å, with one exponent for all of a carbon's H. It's rough for hydrogen-bonded groups."}, "known_errors": ["Against 31 measured bands of groups on semiconductors, r²SCAN+rVV10's wavenumbers (with anharmonicity for stretches of H, and otherwise harmonic) are a median 0.6% off, or 12 cm⁻¹, with 12 too high. 30 are within 6%, and the worst is 7% off. Of 23 differences of 20 cm⁻¹ or more between like bands, 23 have the right sign, and their median error is 30%. That passed our marks, which were a median of 2.5%, nine in ten within 6%, four signs in five, and differences to 50%.", "Intensities weren't checked on surfaces. In 21 measured bands of 8 small gases, r²SCAN+rVV10's are a median 18% off, and lie between 0.7 and 1.6 times the measured ones, which are themselves unsure by 10 to 20%.", "On 10 structures, letting one more shell of atoms move moved the bands above 1200 cm⁻¹ by a median of under 0.1% (at most 0.9%), and moved or split the lower ones by a median 0.7% (at most 7.4%). The former's intensities of over 10 km/mol changed by a median of under 1% (at most 87%).", "On 10 structures, a cutoff of 800 eV with finer grids (or on a metal a finer k-mesh and semicore shells) moved the bands above 1200 cm⁻¹ by a median 0.4% (at most 0.9%), and moved or split the lower ones by a median 0.2% (at most 2.1%). The former's intensities of over 10 km/mol changed by a median 3% (at most 25%).", "Wavenumbers are unscaled, and are for this one structure at rest, with its periodic images moving in phase. Overtones, Fermi resonances, line widths, temperature, other conformers and sites, and coupling to groups that are held are all left out."], "before_the_step": {"moving_atoms": "Ge₂H₂S₂", "modes_given": "6 of 18", "bands": [{"assignment": "S–H stretch of SH on Ge", "at": "S73", "modes": 1, "harmonic_per_cm": {"r²SCAN+rVV10": 2648, "rev-vdW-DF2": 2540, "PBEsol": 2578}, "with_anharmonicity_per_cm": 2540, "harmonic_with_D_per_cm": 1901, "normal_intensity_km_per_mol": {"r²SCAN+rVV10": 0.0, "rev-vdW-DF2": 0.0, "PBEsol": 0.0}, "bond_Å": {"r²SCAN+rVV10": 1.344, "rev-vdW-DF2": 1.359, "PBEsol": 1.358}, "force_constant_eV_per_Å2": 25.1}, {"assignment": "S–H stretch of weakly hydrogen-bonded SH on Ge", "at": "S75", "modes": 1, "harmonic_per_cm": {"r²SCAN+rVV10": 2595, "rev-vdW-DF2": 2484, "PBEsol": 2477}, "with_anharmonicity_per_cm": 2479, "harmonic_with_D_per_cm": 1864, "normal_intensity_km_per_mol": {"r²SCAN+rVV10": 0.1, "rev-vdW-DF2": 0.1, "PBEsol": 0.1}, "bond_Å": {"r²SCAN+rVV10": 1.348, "rev-vdW-DF2": 1.363, "PBEsol": 1.367}, "force_constant_eV_per_Å2": 24.2, "hydrogen_bond": "2.85 Å from H to S"}, {"assignment": "bend of SH on Ge", "at": "S75", "modes": 1, "harmonic_per_cm": {"r²SCAN+rVV10": 735, "rev-vdW-DF2": 710, "PBEsol": 713}, "harmonic_with_D_per_cm": 534, "normal_intensity_km_per_mol": {"r²SCAN+rVV10": 0.9, "rev-vdW-DF2": 0.6, "PBEsol": 0.5}}, {"assignment": "bend of SH on Ge", "at": "S73", "modes": 1, "harmonic_per_cm": {"r²SCAN+rVV10": 696, "rev-vdW-DF2": 671, "PBEsol": 663}, "harmonic_with_D_per_cm": 507, "normal_intensity_km_per_mol": {"r²SCAN+rVV10": 0.0, "rev-vdW-DF2": 0.1, "PBEsol": 0.0}}, {"assignment": "Ge–S stretch of SH on Ge", "at": "S73 S75", "modes": 2, "harmonic_per_cm": {"r²SCAN+rVV10": 376, "rev-vdW-DF2": 354, "PBEsol": 363}, "range_per_cm": [360, 380], "harmonic_with_D_per_cm": 372, "bond_Å": {"r²SCAN+rVV10": 2.256, "rev-vdW-DF2": 2.276, "PBEsol": 2.259}, "force_constant_eV_per_Å2": 9.8}], "agreement": "rev-vdW-DF2's wavenumbers lie a mean 4.2% below r²SCAN+rVV10's, and it agrees on the order of 2 of 2 pairs of bands 20 to 200 cm⁻¹ apart. PBEsol's wavenumbers lie a mean 3.7% below r²SCAN+rVV10's, and it agrees on the order of 2 of 2 pairs of bands 20 to 200 cm⁻¹ apart.", "positions_Å": "Ge49 6.21 5.11 14.00; Ge50 9.01 7.96 14.01; S73 5.78 5.57 16.17; H74 4.92 6.57 15.92; S75 8.40 8.73 16.03; H76 7.79 7.58 16.40"}, "after_the_step": {"moving_atoms": "Ge₂SiC₃H₁₀S₂", "modes_given": "33 of 54", "bands": [{"assignment": "antisymmetric C–H stretch of CH₃ on Si", "at": "C86 C90 C94", "modes": 6, "harmonic_per_cm": {"r²SCAN+rVV10": 3105, "rev-vdW-DF2": 3016, "PBEsol": 3036}, "range_per_cm": [3093, 3115], "with_anharmonicity_per_cm": 2978, "harmonic_with_D_per_cm": 2296, "normal_intensity_km_per_mol": {"r²SCAN+rVV10": 15, "rev-vdW-DF2": 13, "PBEsol": 7.9}, "in_plane_intensity_km_per_mol": {"PBEsol": 18}, "bond_Å": {"r²SCAN+rVV10": 1.093, "rev-vdW-DF2": 1.102, "PBEsol": 1.103}, "force_constant_eV_per_Å2": 30.2}, {"assignment": "symmetric C–H stretch of CH₃ on Si", "at": "C86 C90 C94", "modes": 3, "harmonic_per_cm": {"r²SCAN+rVV10": 3014, "rev-vdW-DF2": 2932, "PBEsol": 2944}, "with_anharmonicity_per_cm": 2887, "harmonic_with_D_per_cm": 2165, "normal_intensity_km_per_mol": {"r²SCAN+rVV10": 4.5, "rev-vdW-DF2": 5.2, "PBEsol": 4.5}, "in_plane_intensity_km_per_mol": {"PBEsol": 13}, "bond_Å": {"r²SCAN+rVV10": 1.094, "rev-vdW-DF2": 1.103, "PBEsol": 1.104}, "force_constant_eV_per_Å2": 30.1}, {"assignment": "S–H stretch of weakly hydrogen-bonded SH on Ge", "at": "S75", "modes": 1, "harmonic_per_cm": {"r²SCAN+rVV10": 2531, "rev-vdW-DF2": 2413, "PBEsol": 2324}, "with_anharmonicity_per_cm": 2402, "harmonic_with_D_per_cm": 1818, "normal_intensity_km_per_mol": {"r²SCAN+rVV10": 1.3, "rev-vdW-DF2": 1.4, "PBEsol": 3.2}, "bond_Å": {"r²SCAN+rVV10": 1.353, "rev-vdW-DF2": 1.369, "PBEsol": 1.379}, "force_constant_eV_per_Å2": 23.2, "hydrogen_bond": "2.66 Å from H to S"}, {"assignment": "antisymmetric deformation of CH₃ on Si", "at": "C86 C90 C94", "modes": 6, "harmonic_per_cm": {"r²SCAN+rVV10": 1434, "rev-vdW-DF2": 1395, "PBEsol": 1371}, "range_per_cm": [1425, 1452], "by_field_per_cm": {"normal": 1438, "in_plane": 1433}, "harmonic_with_D_per_cm": 1035, "normal_intensity_km_per_mol": {"r²SCAN+rVV10": 7.7, "rev-vdW-DF2": 7.3, "PBEsol": 5.4}, "in_plane_intensity_km_per_mol": {"PBEsol": 45}}, {"assignment": "umbrella of CH₃ on Si", "at": "C86 C90 C94", "modes": 3, "harmonic_per_cm": {"r²SCAN+rVV10": 1263, "rev-vdW-DF2": 1234, "PBEsol": 1205}, "range_per_cm": [1262, 1272], "harmonic_with_D_per_cm": 1005, "normal_intensity_km_per_mol": {"r²SCAN+rVV10": 16, "rev-vdW-DF2": 13, "PBEsol": 14}, "in_plane_intensity_km_per_mol": {"PBEsol": 94}}, {"assignment": "rock of CH₃ on Si", "at": "C86 C90 C94", "modes": 3, "harmonic_per_cm": {"r²SCAN+rVV10": 852, "rev-vdW-DF2": 834, "PBEsol": 823}, "range_per_cm": [847, 857], "harmonic_with_D_per_cm": 719, "normal_intensity_km_per_mol": {"r²SCAN+rVV10": 90, "rev-vdW-DF2": 82, "PBEsol": 90}, "in_plane_intensity_km_per_mol": {"PBEsol": 190}}, {"assignment": "bend of SH on Ge", "at": "S75", "share_percent": 53, "mixed_with": "rock of CH₃ on Si (29%)", "modes": 1, "harmonic_per_cm": {"r²SCAN+rVV10": 761, "rev-vdW-DF2": 742, "PBEsol": 765}, "normal_intensity_km_per_mol": {"r²SCAN+rVV10": 0.1, "rev-vdW-DF2": 0.8, "PBEsol": 0.3}}, {"assignment": "rock of CH₃ on Si", "at": "C86 C90 C94", "share_percent": 44, "mixed_with": "antisymmetric Si–C stretch of CH₃ on Si (30%); bend of SH on Ge (18%)", "modes": 2, "harmonic_per_cm": {"r²SCAN+rVV10": 757, "rev-vdW-DF2": 738, "PBEsol": 735}, "range_per_cm": [754, 759], "normal_intensity_km_per_mol": {"r²SCAN+rVV10": 3.6, "rev-vdW-DF2": 2.5, "PBEsol": 0.9}, "in_plane_intensity_km_per_mol": {"PBEsol": 28}}, {"assignment": "rock of CH₃ on Si", "at": "C86 C90 C94", "share_percent": 65, "mixed_with": "antisymmetric Si–C stretch of CH₃ on Si (32%)", "modes": 3, "harmonic_per_cm": {"r²SCAN+rVV10": 688, "rev-vdW-DF2": 672, "PBEsol": 660}, "range_per_cm": [681, 696], "harmonic_with_D_per_cm": 531, "normal_intensity_km_per_mol": {"r²SCAN+rVV10": 0.4, "rev-vdW-DF2": 0.6, "PBEsol": 0.0}, "in_plane_intensity_km_per_mol": {"PBEsol": 2.8}}, {"assignment": "symmetric Si–C stretch of CH₃ on Si", "at": "C86 C90 C94", "modes": 1, "harmonic_per_cm": {"r²SCAN+rVV10": 632, "rev-vdW-DF2": 611, "PBEsol": 618}, "harmonic_with_D_per_cm": 564, "normal_intensity_km_per_mol": {"r²SCAN+rVV10": 8.9, "rev-vdW-DF2": 8.8, "PBEsol": 8.5}, "in_plane_intensity_km_per_mol": {"PBEsol": 5.5}, "bond_Å": {"r²SCAN+rVV10": 1.865, "rev-vdW-DF2": 1.877, "PBEsol": 1.869}, "force_constant_eV_per_Å2": 14.7}, {"assignment": "Si–S stretch of S on Ge and Si", "at": "S73", "modes": 1, "harmonic_per_cm": {"r²SCAN+rVV10": 452, "rev-vdW-DF2": 433, "PBEsol": 438}, "harmonic_with_D_per_cm": 439, "bond_Å": {"r²SCAN+rVV10": 2.169, "rev-vdW-DF2": 2.187, "PBEsol": 2.182}, "force_constant_eV_per_Å2": 9.3}, {"assignment": "Ge–S stretch of SH on Ge", "at": "S75", "share_percent": 47, "mixed_with": "Ge–S stretch of S on Ge and Si (39%)", "modes": 2, "harmonic_per_cm": {"r²SCAN+rVV10": 374, "rev-vdW-DF2": 359, "PBEsol": 365}, "range_per_cm": [369, 376], "harmonic_with_D_per_cm": 369, "bond_Å": {"r²SCAN+rVV10": 2.247, "rev-vdW-DF2": 2.267, "PBEsol": 2.243}, "force_constant_eV_per_Å2": 10.1}, {"assignment": "torsion of SH on Ge", "at": "S75", "modes": 1, "harmonic_per_cm": {"r²SCAN+rVV10": 346, "rev-vdW-DF2": 343, "PBEsol": 399}, "harmonic_with_D_per_cm": 248, "normal_intensity_km_per_mol": {"r²SCAN+rVV10": 1.3, "rev-vdW-DF2": 1.4, "PBEsol": 1.3}}], "agreement": "rev-vdW-DF2's wavenumbers lie a mean 2.9% below r²SCAN+rVV10's, and it agrees on the order of 14 of 14 pairs of bands 20 to 200 cm⁻¹ apart. PBEsol's wavenumbers lie a mean 1.8% below r²SCAN+rVV10's, and it agrees on the order of 13 of 14 pairs of bands 20 to 200 cm⁻¹ apart.", "positions_Å": "Ge49 6.22 5.12 14.07; Ge50 8.98 7.98 14.00; S73 5.52 5.92 16.06; S75 8.29 8.81 15.98; H76 7.37 7.83 16.17; Si85 6.58 4.84 17.61; C86 8.41 5.18 17.50; H87 8.63 6.22 17.75; H88 8.95 4.54 18.21; H89 8.82 4.98 16.51; C90 5.88 5.58 19.17; H91 6.35 5.12 20.04; H92 4.81 5.42 19.24; H93 6.08 6.66 19.22; C94 6.20 3.01 17.54; H95 6.40 2.57 16.56; H96 5.14 2.84 17.76; H97 6.81 2.48 18.27"}, "difference_spectrum": {"about": "r²SCAN+rVV10's harmonic spectrum of the moving groups alone, after the step less before, for a field along the normal, with Gaussian lines 20 cm⁻¹ wide at half height. A band that only shifts makes a loss beside a gain, though one of the two can be too low or too weak to be listed. Gases aren't included. Nor are any groups that were held, whose intensities can change by as much or more, as an adsorbate screens or turns them.", "peaks": [{"per_cm": 3102, "gain": 11, "mostly": "antisymmetric C–H stretch of CH₃ on Si"}, {"per_cm": 3014, "gain": 4.4, "mostly": "symmetric C–H stretch of CH₃ on Si"}, {"per_cm": 2531, "gain": 1.3, "mostly": "S–H stretch of weakly hydrogen-bonded SH on Ge"}, {"per_cm": 1438, "gain": 7.3, "mostly": "antisymmetric deformation of CH₃ on Si"}, {"per_cm": 1263, "gain": 15, "mostly": "umbrella of CH₃ on Si"}], "held_groups": "By PBEsol's forces in fields of ±0.1 V/Å, and with each bond as a local mode, the held bonds' stretches' summed normal intensity goes from 37 to 36 km/mol for 4 Ge–H and from 0 to 0 km/mol for 2 S–H."}, "run_times": ["r²SCAN+rVV10 relaxation in VASP, after a rough warm-up in PBEsol, 2 runs (84 to 96 atoms): 1,078 to 2,092 s each on 32 vCPUs (AMD EPYC, Intel Xeon).", "r²SCAN+rVV10 force constants and dipole derivatives by finite differences in VASP, after a rough warm-up in PBEsol, 9 runs (84 to 96 atoms): 1,569 to 7,179 s each on 32 vCPUs (AMD EPYC).", "r²SCAN+rVV10 forces in two fields along the normal in VASP, after a rough warm-up in PBEsol, 2 runs (84 to 96 atoms): 701 to 740 s each on 32 vCPUs (AMD EPYC, Intel Xeon).", "rev-vdW-DF2 relaxation in VASP, after a rough warm-up in PBEsol, 2 runs (84 to 96 atoms): 1,091 to 2,392 s each on 16 vCPUs (AMD EPYC).", "rev-vdW-DF2 force constants and dipole derivatives by finite differences in VASP, after a rough warm-up in PBEsol, 7 runs (84 to 96 atoms): 1,301 to 9,635 s each on 16 vCPUs (AMD EPYC, Intel Xeon).", "rev-vdW-DF2 forces in two fields along the normal in VASP, after a rough warm-up in PBEsol, 2 runs (84 to 96 atoms): 554 to 796 s each on 16 vCPUs (AMD EPYC).", "PBEsol relaxation in VASP, after a rough warm-up in PBEsol, 2 runs (84 to 96 atoms): 619 to 1,374 s each on 16 vCPUs (AMD EPYC).", "PBEsol force constants and dipole derivatives by finite differences in VASP, after a rough warm-up in PBEsol, 7 runs (84 to 96 atoms): 653 to 8,639 s each on 16 vCPUs (AMD EPYC, Intel Xeon).", "PBEsol Born charges by perturbation theory in VASP, after a rough warm-up in PBEsol, 2 runs (84 to 96 atoms): 2,526 to 2,688 s each on 16 vCPUs (AMD EPYC, Intel Xeon).", "PBEsol forces in two fields along the normal in VASP, after a rough warm-up in PBEsol, 2 runs (84 to 96 atoms): 389 to 547 s each on 16 vCPUs (AMD EPYC)."]}